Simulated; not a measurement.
{"formula": "Na2In2GeSe6", "space_group": "Cc", "property": "relaxed structure and ground state", "method": {"name": "optB88-vdW", "program": "VASP 6.6.1", "in_general": "The crystal is relaxed with density functional theory in VASP, a plane-wave PAW code, using optB88-vdW, a nonlocal van der Waals functional, with spin. DFT starts from a learned potential's guess (PET-MAD or PET-OMat) where that lies near the starting structure, and from the starting structure too where the guess goes far. A few collinear magnetic orders are tried wherever a moment survives, and the relaxation keeps the starting symmetry unless such an order lowers it. All this is at 0 K, for perfectly ordered crystals, without zero-point energy, spin–orbit coupling or a Hubbard U. VASP gives the energies, forces and stresses, and our own optimiser moves the atoms and the cell, with the stress corrected for the finite cutoff."}, "structure": {"cell": {"a": 12.849, "b": 8.141, "c": 12.974, "beta": 109.09}, "sites": [["Na", "4a", 0, 0.0775, 0], ["Na", "4a", 0.2173, 0.3023, 0.6726], ["In", "4a", 0.036, 0.4204, 0.3143], ["In", "4a", 0.3492, 0.0637, 0.009], ["Ge", "4a", 0.2896, 0.2289, 0.2551], ["Se", "4a", 0.0182, 0.2757, 0.4872], ["Se", "4a", 0.207, 0.0019, 0.8111], ["Se", "4a", 0.2106, 0.2611, 0.0626], ["Se", "4a", 0.2506, 0.4641, 0.3485], ["Se", "4a", 0.4125, 0.204, 0.6275], ["Se", "4a", 0.4854, 0.2377, 0.2986]], "relaxed_in": "optB88-vdW", "starting_structure": "a measured one from the Crystallography Open Database", "before_relaxation": {"space_group": "Cc", "cell": {"a": 12.707, "b": 8.116, "c": 12.76, "beta": 108.7}, "sites": [["Na", "4a", 0, 0.0736, 0], ["Na", "4a", 0.2173, 0.317, 0.6601], ["In", "4a", 0.0325, 0.4233, 0.3082], ["In", "4a", 0.3487, 0.0663, 0.0032], ["Ge", "4a", 0.2877, 0.2244, 0.2525], ["Se", "4a", 0.0147, 0.2762, 0.4789], ["Se", "4a", 0.208, 0.006, 0.8069], ["Se", "4a", 0.2128, 0.2582, 0.0606], ["Se", "4a", 0.2452, 0.4588, 0.341], ["Se", "4a", 0.4122, 0.1953, 0.6214], ["Se", "4a", 0.4817, 0.2344, 0.2987]]}}, "values": {"volume_Å3_per_atom": 29.15, "density_g_per_cm3": 4.26, "formation_energy_eV_per_atom": -0.69, "band_gap_eV": 1.24, "least_direct_gap_eV": 1.26, "magnetic_order": "none"}, "measured": ["Measured at an unlisted temperature: a = 12.707 Å, b = 8.116 Å, c = 12.760 Å and β = 108.70° (Zhou et al., Dalton Transactions, 2016; COD 7038848). The relaxed volume is 2.9% larger. In the measured cell, the relaxed fractional coordinates put every atom within 0.16 Å of its measured place."], "notes_on_the_results": {"notes": ["Relaxed Na₂In₂GeSe₆: space group Cc, 22 atoms in the primitive cell, 29.15 Å³ per atom, 4.26 g/cm³", "Neighbours: Na1 has 5 Se at 2.89 to 3.18 Å [distorted NaSe₅ trigonal bipyramid]. Na2 has 4 Se (1 at 2.87, 2 at 2.89 and 1 at 3.06 Å) [NaSe₄, with angles of 95 to 125°]. In1 and In2 have 4 Se at 2.61 to 2.67 Å [InSe₄ tetrahedron, angles 93 to 119°]. Ge has 4 Se (1 at 2.38, 2 at 2.39 and 1 at 2.40 Å) [GeSe₄ tetrahedron, angles 104 to 119°]. Se1 and Se5 have 2 In at 2.61 to 2.64 Å and 2 Na at 2.87 to 2.90 Å. Se2, Se3 and Se6 have 1 Ge at 2.38 to 2.39 Å, 1 In at 2.65 to 2.67 Å and 1 Na at 2.96 to 3.06 Å. Se4 has 1 Ge at 2.40 Å, 1 In at 2.67 Å and 2 Na at 2.89 and 3.18 Å. The shortest In–Ge distance is 3.77 Å and Na–Ge 3.78 Å.", "DFT ends in this structure both from the starting structure and from a learned potential's guess.", "Formation energy: −0.690 eV per atom, from bcc Na (space group Im-3m), tetragonal In (space group I4/mmm), Ge (space group Fd-3m) and trigonal Se (space group P3_121).", "Magnetism: no moments survive from a start with parallel spins.", "Band gap (optB88-vdW): 1.24 eV, indirect, from a point near k = (0, 0.25, 0) to Γ. At their nearest, the two edges' k-points lie 0.19 Å⁻¹ apart. The least direct gap is 1.26 eV, at Γ. Here k is in the reciprocal axes of the conventional cell."]}, "run_times": {"this_calculation": ["The learned potential PET-MAD, first guess at the structure, which DFT may not use (22 atoms): 12 s on 4 vCPUs (AMD EPYC).", "VASP, optB88-vdW single point, 3 runs (22 atoms): from 1.7 min (9 k-points, spin-polarised, light settings) to 4.4 min (32 k-points) on 32 vCPUs (AMD EPYC), summing to 8.7 min.", "The learned potential PET-OMat, finite-difference Hessian to precondition DFT's relaxation, 2 runs (22 atoms): 10 to 13 s each on 4 vCPUs.", "VASP, optB88-vdW relaxation, 2 runs (22 atoms, 9 k-points, 4 steps): 3.5 to 4.7 min each on 32 vCPUs (AMD EPYC).", "VASP, optB88-vdW single point with band energies (22 atoms, 18 k-points, bands at 64 k-points): 9.7 min on 32 vCPUs (AMD EPYC).", "Together these used 14 vCPU-hours."]}}